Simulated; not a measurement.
{"formula": "Y6ZnSe2S3", "space_group": "C2/m", "property": "plasma frequency and Fermi velocity", "method": {"name": "r²SCAN", "program": "The DFT code and BoltzTraP2 26.3.1", "known_error": "In our tests on 28 metals, its plasma frequencies missed the measured ones by 13% in the median and were mostly too high, most of all in the magnets Fe and FeSn, at 1.7 and 2.6 times the measured."}, "notes": ["BoltzTraP2 interpolated the bands from 644 irreducible k-points. The sums over the Fermi surface are at 300 K, without spin–orbit coupling. The plasma frequency is Drude's, unscreened. All electrons are taken to have one mean free path λ, which isn't calculated. Correlations that make electrons heavier are left out."], "values": {"plasma_frequency_eV": 3.2, "rms_fermi_velocity_1e5_m_per_s": 5.12, "resistivity_times_mean_free_path_1e-16_ohm_m2": 25.4, "lowest_plasma_frequency_eV": 3.18, "highest_plasma_frequency_eV": 3.23, "resistivity_times_mean_free_path_along_best_axis_1e-16_ohm_m2": 24.9, "resistivity_times_mean_free_path_along_worst_axis_1e-16_ohm_m2": 26.1}, "structure": {"cell": {"a": 6.967, "b": 12.057, "c": 6.912, "beta": 109.64}, "sites": [["Y", "4i", 0.2379, 0, 0.7434], ["Y", "8j", 0.2467, 0.1618, 0.2551], ["Zn", "2a", 0, 0, 0], ["Se", "4g", 0, 0.3342, 0], ["S", "2d", 0, 0.5, 0.5], ["S", "4h", 0, 0.1714, 0.5]], "relaxed_in": "r²SCAN", "starting_structure": "a calculated one from the Alexandria database"}, "ground_state": {"method": "r²SCAN", "program": "dft", "energy_above_hull_meV_per_atom": 10, "magnetic_order": "none"}, "notes_on_the_results": {"notes": ["The plasma frequency is 3.23 eV at 11° from [101], 3.20 at 11° from [10−1] and 3.18 along b, with a root mean square of 3.20. On their own k-mesh, these sums have 0.34 states per eV and atom at the Fermi level.", "The resistivity times λ is 24.9 × 10⁻¹⁶ Ω m² along b, 25.1 at 2° from [10−1] and 26.1 at 2° from [101], with a harmonic mean of 25.4."]}, "run_times": {"this_property": ["r²SCAN single point with band energies, 5 runs (12 atoms, 192 k-points): from 14 s (bands at 94 k-points) to 32 s (bands at 320 k-points) on 16 vCPUs (AMD EPYC), summing to 2.1 min.", "BoltzTraP2, band interpolation and Boltzmann transport, 3 runs (12 atoms, 6 bands): from 3 s (251 irreducible k-points) to 4 s (644 irreducible k-points) on 4 vCPUs (AMD EPYC), summing to 11 s.", "Together these used 34 vCPU-minutes."]}}